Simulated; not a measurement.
{"formula": "BaHoCuTe3", "space_group": "Cmcm", "property": "refractive index and optical absorption", "method": {"name": "r²SCAN+rVV10 by independent particles, moved to HSE06's gap, without excitons, local fields, phonons or spin–orbit coupling", "program": "our DFT code", "known_error": "We have no test with 4f electrons held in the core, and in our tests on 54 other crystals with direct gaps over 1.2 eV, it missed the refractive index measured below the gap by 3% on average."}, "notes": ["If p, d or f levels of Te form a band edge, spin–orbit coupling mixes them, which can brighten a weak or forbidden transition, though not one that parity forbids, and can shrink the spread between polarisations. The 4f electrons of Ho are held in the core, so every transition from or to them is missing, and the real crystal can absorb light below these onsets.", "The onsets share the error of HSE06's gap. In our tests on 80 compounds of Cu or Ag, HSE06 missed the measured gap by 0.35 eV on average, and was usually too narrow.", "Coordinates of k are in the reciprocal axes of the conventional cell.", "The remaining notes are on the crystal's structure and ground state.", "Ho is calculated as trivalent, with its 4f electrons held in the core, so their moment and levels are left out. Its PAW file is pslibrary's, regenerated with an added f projector that was set by agreement with VASP.", "r²SCAN+rVV10 puts Cu's and Ag's filled d levels too high, so such a compound's gap is typically 0.6 to 1.1 eV too narrow, and can close.", "With spin–orbit coupling a gap in r²SCAN+rVV10 is usually too narrow, so it needn't be nearer the real one than the gap without.", "The ground state's values with spin–orbit coupling are our DFT code's without it, plus the changes that VASP finds in r²SCAN, since our DFT code can't add it with our PAW files that hold 4f electrons in the core."], "caution": "Some of these results are doubtful; see the notes after them.", "structure": {"cell": {"a": 4.394, "b": 14.782, "c": 11.293}, "sites": [["Ba", "4c", 0, 0.2505, 0.25], ["Ho", "4a", 0, 0, 0], ["Cu", "4c", 0, 0.5332, 0.25], ["Te", "4c", 0, 0.9307, 0.25], ["Te", "8f", 0, 0.3633, 0.56]], "relaxed_in": "r²SCAN+rVV10", "starting_structure": "a calculated one from the Alexandria database"}, "values": {"refractive_index_at_long_wavelengths": 2.84, "electronic_permittivity": 8.06, "refractive_index_at_589_nm": 3.25, "refractive_index_at_589_nm_by_polarisation": {"along a": 3.28, "along b": 3.19, "along c": 3.28}, "birefringence_at_long_wavelengths": 0.094, "birefringence_at_589_nm": 0.094, "abbe_number": null, "onset_of_direct_absorption_at_1_per_μm_eV": 1.89, "onset_above_band_gap_eV": 0.77, "onset_of_direct_absorption_at_10_per_μm_eV": 2.95, "direct_absorption_at_589_nm_per_μm": 2.6, "efficiency_of_an_ideal_solar_cell_0.5_μm_thick_by_direct_absorption_percent": 15.6}, "ground_state": {"method": "r²SCAN+rVV10", "program": "our DFT code", "energy_above_hull_meV_per_atom": 0, "magnetic_order_without_4f_moments": "none"}, "notes_on_the_results": {"notes": ["Every transition is moved up by 0.40 eV, which makes the least direct gap 1.45 eV, as in HSE06. The band gap in HSE06 is 1.12 eV, and without phonons nothing is absorbed between the two.", "The transition across r²SCAN+rVV10's least direct gap, at the zone-boundary point k = (0, 1, 0), is forbidden or nearly so: its Kane energy 2|p|²/m is under 0.01 eV. The first transition at that point whose mean Kane energy is 1 eV or more lies 1.52 eV higher.", "Direct absorption that is under 1 per μm, but can still matter in a thick piece, begins at the least direct gap of 1.45 eV.", "Some polarisation reaches 1 per μm at 1.58 eV, and at 2.37 eV all of them do, a spread of 0.78 eV. By axis, it is first reached at 1.58 eV along a, 1.88 eV along b and 2.37 eV along c. In between, the strongest absorption falls back to 1.8 per μm, at 1.90 eV.", "Up to 8 eV, the mean ε₂, smoothed by 0.1 eV, has a peak of 14 at 3.5 eV.", "Light of 589 nm lies above the direct gap, so the index there is the real part of a complex one, which we haven't tested and which can change fast with the wavelength. The mean index rises by 0.2597 from 656 to 486 nm, for an Abbe number of 8.7, which doesn't count, since the crystal absorbs at or near those wavelengths.", "Sunlight (AM1.5G) offers 43.8 mA/cm² above the band gap of 1.12 eV, of which a film 500 nm thick on a mirror, with no reflection at its front, absorbs 20.9 by direct transitions. With only the radiative loss of a perfect absorber with that gap, a film's efficiency would be 15.6%. With so indirect a gap a real film also absorbs with a phonon's help, as silicon does, and could be far more efficient.", "Spin–orbit coupling, which is left out, narrows the least direct gap by an estimated 0.18 eV, and may move the onsets by as much. The absorption at 589 nm could then be much stronger.", "The remaining notes are on the crystal's structure and ground state.", "The ground state's band edges weren't searched for again with spin–orbit coupling, so its gap with that may be too wide."]}, "run_times": {"this_property": ["Our DFT code, HSE06 single point with band energies (12 atoms, 48 k-points, bands at 1 k-point): 3.9 min on 16 vCPUs (Intel Xeon).", "Our DFT code, HSE06 single point (12 atoms, 48 k-points): 2.2 min on 16 vCPUs (Intel Xeon).", "Our DFT code, r²SCAN+rVV10 single point with independent-particle optics (12 atoms, 96 k-points, 173 bands, k·p interpolation between the k-points): 2.4 min on 4 vCPUs (Intel Xeon).", "Our DFT code, r²SCAN+rVV10 single point with independent-particle optics (12 atoms, 96 k-points, 1 k-point for the optics, 40 empty bands): 82 s on 4 vCPUs (Intel Xeon).", "Together these used 1.9 vCPU-hours."]}}